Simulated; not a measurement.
{"property": "core-level binding energies and their shifts (XPS)", "surface": "bare NiSi(010), in the setting Pnma, whose b is the shortest axis", "species": "CF3COOH (trifluoroacetic acid), after a reaction on the surface. It is split into OH (bonded to the surface's Si) and C2F3O (bonded to the surface's Ni and Si). Within the adsorbate 1 C–O bond opened.", "structure_from": "r²SCAN+rVV10 in our DFT code relaxed it, after a search with a learned potential. That search was for the whole adsorbate and met this product on the way, so other products may lie lower, and the barrier to it wasn't calculated. In that functional it lies at -3.32 eV from the clean slab and the free adsorbate.", "series": ["Core levels of the products of the adsorption of the carboxylic acids, RCOOH, on bare NiSi(010), in the setting Pnma, whose b is the shortest axis, changing the group R", "Core levels of the products of the adsorption of CF3COOH on bare silicides and aluminides, changing the compound"], "slab": "The slab was cut from the bulk crystal, with 5 atomic layers. The lowest 2 are held at the bulk's places. Here its cell has 40 Ni, 40 Si, 2 O, 2 C, 3 F and H in all, on 1.13 nm², which makes 0.89 of the added species per nm². This five-layer slab takes a (1×2) distortion of up to 0.5 Å, which is calculated and not a measured one, and an adsorbate can change it. The clean face is metastable, as a rearranged form of a slab of 80 atoms lies about 0.1 eV lower in r²SCAN+rVV10.", "definition": "A binding energy is the energy that takes one electron out of that atom's core shell, with the other electrons relaxed and the nuclei held, as in the main line of an X-ray photoelectron spectrum (XPS). It counts from the Fermi level. For a shift from a gas, the clean face's work function is added. A shift is this line less the other, so that a positive one is a higher binding energy. Its initial-state part is the change in the depth of the shell's Kohn–Sham level without a hole, and its final-state part is the rest, which is negative where the hole is better screened. Satellites, multiplets and vibrations are left out.", "method": "Plane-wave PAW DFT in VASP 6.6.1, in r²SCAN, RPBE and PBEsol, all on that one structure, with a cutoff of 450 eV, real-space projectors, Gaussian smearing of 0.15 eV, a shifted 3×3 mesh, and the Coulomb kernel cut off across the vacuum. The PAW files are Ni, Si_GW, O, C, F and H. Each energy is the difference of two self-consistent total energies, with and without the hole (ΔSCF). The hole is spherical and has no spin, and the rest of the core is frozen. The runs have no spin. The electron goes to the Fermi level. Our own classical correction, for a charge and its mirror image with the calculated dipole, takes out the repulsion of the hole's periodic images. Charges are Bader's, from critic2, and count the hole's own. They're only a rough guide to a shift, since a hole makes its atom's basin swell, and the border between two atoms of one element moves easily. So a species' gain of Bader electrons overstates what the hole draws from the slab, most of all where its atom is bonded to the surface. A bond here is a distance within about 0.4 Å of the sum of two covalent radii.", "scale": "The calculation gives only differences, so each functional is made to match one measured line of each element, which no shift depends on: O 1s at 539.9 eV in H2O gas (as given by Ozaki et al., 2016); C 1s at 290.84 eV in CH4 gas (as given by Wang and Chong, 2025); F 1s at 694.31 eV in HF gas (as given by Beach, 1985); Ni 2p3/2 at 852.8 eV from the Fermi level in NiAl (as given by Hsu et al., 1988); Si 2p3/2 at 107.1 eV in SiH4 gas (our estimate from the 107.3 eV that Ozaki et al., 2016 give for Si 2p, which we take for the doublet's centre).", "known_errors": "Our lab check was on faces of metals, clean and with atoms or small molecules. r²SCAN missed 19 measured shifts of the substrate's own top atoms by 0.07 eV on average, or 20% of their mean size (RPBE by 0.06 eV and PBEsol by 0.06 eV), and by 0.1 at most, and had the right sign in 15 of the 15 of 0.2 eV or more. It missed 34 binding energies by 0.20 eV on average, or 0.05% (RPBE by 0.26 eV and PBEsol by 0.27 eV), and by 0.7 at most. In a change of those from one species or surface to another it missed by 0.29 eV, or 23% of the changes' mean size. That met our own marks. It had no case like this one, with such a species on this sort of substrate, so these values' errors may be larger. The scale of Ni is set in a metallic crystal, and carries over to other materials less well. On such scales r²SCAN's binding energies of gases were off from measurements by -0.1 to +0.1 eV for Sn, -1.2 to -0.3 eV for Ti, -1.1 to -0.3 eV for Cr, +0.3 to +0.4 eV for Fe and +0.2 to +0.9 eV for Co (at most 0.3%), and no other element was tested. A distance between such a line and another element's has that error too, and shifts between like compounds should be surer. On the molecules by which we chose the PAW files, r²SCAN's shifts differed on average from those of all-electron PySCF, whose whole core relaxes, by 0.03 eV for O (2%; 8 molecules; 0.05 eV in the final-state part alone), 0.05 eV for C (1%; 10 molecules; 0.03 eV in the final-state part alone), 0.03 eV for F (3%; 8 molecules; 0.01 eV in the final-state part alone), 0.08 eV for Ni (8%; 3 molecules; 0.23 eV in the final-state part alone) and 0.18 eV for Si (7%; 6 molecules; 0.11 eV in the final-state part alone). In tests on Al, Cu or Ru, a line moved by 0.02 eV on average and 0.07 at most with the holes twice as far apart, at the same coverage (6 holes, in PBEsol); by 0.01 eV on average and 0.02 at most with a finer k-mesh (6 holes, in PBEsol); by 0.04 eV on average and 0.14 at most with a cutoff of 600 eV and exact projectors (6 holes, in r²SCAN). At the top of a tall species the holes' distance moved one by 0.11 eV. No thicker slab of a metal was tested. No shift of a surface species from a free molecule was checked against measurements, and such a one also has the error of the face's vacuum level. The lines are for this coverage, and include the field of the species in the other cells. In three PBEsol tests outside metals, a quarter of the coverage moved a line by 0.14 to 0.37 eV, or 14 to 27% of the species' change to the vacuum level. A line also depends on its structure: bonds 0.02 Å shorter moved one molecule's Hf 4f by 0.22 eV.", "substrate": {"about": "Its own lines are of a hole in a supercell of 96 atoms of the bulk crystal, at the slab's calculated lattice. The scales' crystals have lattices of their own, so even a pure metal's line can differ a little from the one that sets its scale.", "binding_energy_eV": {"Ni 2p3/2": {"r²SCAN": 853.74, "RPBE": 853.68, "PBEsol": 853.66}, "Si 2p3/2": {"r²SCAN": 99.57, "RPBE": 99.68, "PBEsol": 99.77}}, "clean_face's_work_function_eV": {"r²SCAN": 4.72, "RPBE": 4.54, "PBEsol": 4.73}, "work_function_with_the_species_in_r²SCAN_eV": 5.37}, "lines": [{"line": "O 1s", "atom": "O1", "which_is": "O in C2F3O, bonded to C, and to Si of the surface", "atoms_like_it_with_itself": 1, "bond_lengths_ang": {"C": [1.39], "surface Si": [1.67]}, "height_over_the_clean_face's_outermost_heavy_atom_ang": 1.4, "binding_energy_eV": {"r²SCAN": 531.3, "RPBE": 531.28, "PBEsol": 531.46}, "shifts": [{"from": "free CF3COOH's O bonded to C", "eV": {"RPBE": -3.46, "PBEsol": -3.29}, "initial-state_part_in_r²SCAN_eV": 0.18, "final-state_part_in_r²SCAN_eV": -3.62}], "in_r²SCAN": {"bader_charge_without_and_with_the_hole_e": [-1.37, -0.84], "species'_gain_of_bader_electrons_with_the_hole": 0.64, "correction_for_the_hole's_images_already_included_eV": -0.01}}, {"line": "C 1s", "atom": "C2", "which_is": "C in C2F3O, bonded to O and C, and to Si and Ni of the surface", "atoms_like_it_with_itself": 1, "bond_lengths_ang": {"O": [1.39], "C": [1.5], "surface Si": [1.86], "surface Ni": [2.11]}, "height_over_the_clean_face's_outermost_heavy_atom_ang": 1.3, "binding_energy_eV": {"r²SCAN": 284.41, "RPBE": 284.44, "PBEsol": 284.64}, "shifts": [{"from": "free CF3COOH's C bonded to 2 O and C", "eV": {"r²SCAN": -7.27, "RPBE": -7.03, "PBEsol": -6.87}, "initial-state_part_in_r²SCAN_eV": -2.55, "final-state_part_in_r²SCAN_eV": -4.72}], "in_r²SCAN": {"bader_charge_without_and_with_the_hole_e": [-0.19, -0.77], "species'_gain_of_bader_electrons_with_the_hole": 0.82, "correction_for_the_hole's_images_already_included_eV": -0.01}}, {"line": "F 1s", "atom": "F3", "which_is": "F in C2F3O, bonded to C", "atoms_like_it_with_itself": 3, "bond_lengths_ang": {"C": [1.36]}, "height_over_the_clean_face's_outermost_heavy_atom_ang": 3.2, "binding_energy_eV": {"r²SCAN": 686.75, "RPBE": 686.71, "PBEsol": 686.76}, "shifts": [{"from": "free CF3COOH's F bonded to C", "eV": {"r²SCAN": -3.1, "RPBE": -3.11, "PBEsol": -3.05}, "initial-state_part_in_r²SCAN_eV": -0.8, "final-state_part_in_r²SCAN_eV": -2.3}], "in_r²SCAN": {"bader_charge_without_and_with_the_hole_e": [-0.67, 0.05], "species'_gain_of_bader_electrons_with_the_hole": 0.51, "range_of_the_like_atoms'_initial-state_shifts_from_this_one_eV": [-0.12, 0.12], "correction_for_the_hole's_images_already_included_eV": -0.14}}, {"line": "O 1s", "atom": "O4", "which_is": "O in OH, bonded to H, and to Si of the surface", "atoms_like_it_with_itself": 1, "bond_lengths_ang": {"H": [0.97], "surface Si": [1.64]}, "height_over_the_clean_face's_outermost_heavy_atom_ang": 1.6, "binding_energy_eV": {"r²SCAN": 531.27, "RPBE": 531.26, "PBEsol": 531.32}, "shifts": [{"from": "free CF3COOH's O bonded to H and C", "eV": {"r²SCAN": -5.38, "RPBE": -5.37, "PBEsol": -5.27}, "initial-state_part_in_r²SCAN_eV": -2.19, "final-state_part_in_r²SCAN_eV": -3.19}], "in_r²SCAN": {"bader_charge_without_and_with_the_hole_e": [-1.47, -0.91], "species'_gain_of_bader_electrons_with_the_hole": 0.37, "correction_for_the_hole's_images_already_included_eV": -0.02}}, {"line": "C 1s", "atom": "C5", "which_is": "C in C2F3O, bonded to 3 F and C", "atoms_like_it_with_itself": 1, "bond_lengths_ang": {"F": [1.34, 1.34, 1.36], "C": [1.5]}, "height_over_the_clean_face's_outermost_heavy_atom_ang": 2.7, "binding_energy_eV": {"r²SCAN": 290.92, "RPBE": 290.71, "PBEsol": 290.77}, "shifts": [{"from": "free CF3COOH's C bonded to 3 F and C", "eV": {"r²SCAN": -3.49, "RPBE": -3.48, "PBEsol": -3.42}, "initial-state_part_in_r²SCAN_eV": -0.89, "final-state_part_in_r²SCAN_eV": -2.6}], "in_r²SCAN": {"bader_charge_without_and_with_the_hole_e": [1.8, 0.79], "species'_gain_of_bader_electrons_with_the_hole": 0.62, "correction_for_the_hole's_images_already_included_eV": -0.07}}, {"line": "Ni 2p3/2", "atom": "Ni6", "which_is": "surface Ni bonded to 4 Si, and to C of the species", "atoms_like_it_with_itself": 1, "bond_lengths_ang": {"Si": [2.24, 2.25, 2.25, 2.28], "species C": [2.11]}, "height_over_the_clean_face's_outermost_heavy_atom_ang": 0.0, "binding_energy_eV": {"r²SCAN": 853.04, "RPBE": 853.0, "PBEsol": 852.99}, "shifts": [{"from": "the substrate's own line", "eV": {"r²SCAN": -0.7, "RPBE": -0.68, "PBEsol": -0.67}, "initial-state_part_in_r²SCAN_eV": -0.69, "final-state_part_in_r²SCAN_eV": -0.01}], "in_r²SCAN": {"bader_charge_without_and_with_the_hole_e": [-0.39, -0.04], "correction_for_the_hole's_images_already_included_eV": 0.0}}, {"line": "Si 2p3/2", "atom": "Si7", "which_is": "surface Si bonded to 4 Ni and Si, and to O of the species", "atoms_like_it_with_itself": 2, "bond_lengths_ang": {"Ni": [2.27, 2.32, 2.36, 2.39], "Si": [2.59], "species O": [1.64]}, "height_over_the_clean_face's_outermost_heavy_atom_ang": 0.1, "binding_energy_eV": {"r²SCAN": 99.73, "RPBE": 99.79, "PBEsol": 99.88}, "shifts": [{"from": "the substrate's own line", "eV": {"r²SCAN": 0.16, "RPBE": 0.12, "PBEsol": 0.11}, "initial-state_part_in_r²SCAN_eV": -0.11, "final-state_part_in_r²SCAN_eV": 0.27}], "in_r²SCAN": {"bader_charge_without_and_with_the_hole_e": [1.24, 0.55], "correction_for_the_hole's_images_already_included_eV": 0.0}}, {"line": "Si 2p3/2", "atom": "Si8", "which_is": "surface Si bonded to 4 Ni and Si, and to C of the species", "atoms_like_it_with_itself": 1, "bond_lengths_ang": {"Ni": [2.24, 2.28, 2.31, 2.53], "Si": [2.56], "species C": [1.86]}, "height_over_the_clean_face's_outermost_heavy_atom_ang": 0.1, "binding_energy_eV": {"r²SCAN": 99.1, "RPBE": 99.2, "PBEsol": 99.32}, "shifts": [{"from": "the substrate's own line", "eV": {"r²SCAN": -0.46, "RPBE": -0.48, "PBEsol": -0.45}, "initial-state_part_in_r²SCAN_eV": -0.48, "final-state_part_in_r²SCAN_eV": 0.02}], "in_r²SCAN": {"bader_charge_without_and_with_the_hole_e": [1.04, 0.2], "correction_for_the_hole's_images_already_included_eV": 0.0}}], "agreement_of_the_functionals": {"shifts_whose_sign_they_agree_on": 8, "shifts_whose_sign_they_disagree_on": 0, "their_mean_span": "0.11 eV, or 4% of the shifts' mean size"}, "clean_face's_top_atoms'_binding_energies_in_r²SCAN_eV": ["Si bonded to 4 Ni and Si, 0.0 Å deep: 98.99", "Ni bonded to 4 Si, 0.0 Å deep: 852.90", "Si bonded to 5 Ni, 0.0 Å deep: 99.49", "Ni bonded to 5 Si, 0.1 Å deep: 852.82", "Ni bonded to 6 Si, 1.4 Å deep: 853.49", "Si bonded to 6 Ni and Si, 1.7 Å deep: 99.35", "Ni bonded to 6 Si, 2.0 Å deep: 853.55"], "structure": {"about": "In Å, with z along the outward normal. The atoms with lines are numbered, and the rest of the species and the slab's nearest atoms follow.", "cell_ang": [[10.179, 0.0, 0.0], [0.0, 11.095, 0.0], [0.0, 0.0, 21.0]], "atoms": ["O1 0.00 0.00 0.00", "C2 0.78 -1.15 -0.03", "F3 -0.44 -1.94 1.83", "O4 -2.89 -0.68 0.27", "C5 0.82 -1.69 1.37", "Ni6 0.37 -2.71 -1.38", "Si7 -3.02 -1.33 -1.23", "Si8 2.14 -1.34 -1.27", "F 1.51 -2.84 1.46", "F 1.37 -0.82 2.24", "H -2.11 -0.89 0.80", "Si -0.44 0.88 -1.35", "Si -1.16 -2.06 -2.89", "Si 1.34 -3.93 -3.01", "Ni -4.73 -2.81 -1.46", "Ni 2.97 -3.45 -1.54", "Si -0.39 -4.86 -1.41", "Ni 3.03 0.09 -2.85", "Ni -2.19 -3.47 -1.50", "Ni -4.57 -0.52 -2.81", "Ni -2.03 0.10 -2.87", "Ni 0.51 -0.54 -3.03", "Si 3.95 -2.06 -2.94", "Ni 0.41 -2.61 -4.66", "Si -3.74 -3.97 -3.04", "Si 2.12 -1.11 -4.63", "Si -3.00 -1.09 -4.60", "Si -5.54 0.95 -1.37", "Ni 0.37 3.03 -1.53", "Si 1.38 1.62 -2.91", "Si -3.68 1.66 -2.92", "Ni -2.17 2.37 -1.42"]}, "run_times": ["the ground state of a slab in VASP, in PBEsol and then RPBE and then r²SCAN (88 atoms): 1,567 s on 16 vCPUs (Intel Xeon).", "a core hole of a slab in VASP, in PBEsol and then RPBE and then r²SCAN, 8 runs (88 atoms): 1,229 to 2,655 s each on 16 vCPUs (AMD EPYC, Intel Xeon)."]}